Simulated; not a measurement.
{"formula": "Ca3Mn2CmO8", "space_group": "P4mm", "property": "band gap", "method": {"name": "HSE06, without phonons or spin–orbit coupling", "program": "dft"}, "notes": ["HSE06 exaggerates a metal's splitting of the spins, and can make a half-metal of one that really has no such gap, or no moments.", "The calculation keeps the crystal's symmetry, so it could miss a gap that needs orbitals or charges to order, or atoms to pair.", "The remaining notes are on the crystal's structure and ground state.", "Nearly all the compounds of Cm from which the hull is built are copies of like elements' compounds, so a missing competing phase is likelier than usual.", "r²SCAN+U can choose the wrong magnetic order, or give one to a crystal that really has none."], "caution": "Some of these results are doubtful; see the notes after them.", "structure": {"cell": {"a": 3.795, "c": 11.766}, "sites": [["Ca", "1a", 0, 0, 0], ["Ca", "1a", 0, 0, 0.2754], ["Ca", "1b", 0.5, 0.5, 0.4851], ["Mn", "1a", 0, 0, 0.6297], ["Mn", "1b", 0.5, 0.5, 0.1367], ["Cm", "1b", 0.5, 0.5, 0.7783], ["O", "1a", 0, 0, 0.4692], ["O", "1a", 0, 0, 0.8027], ["O", "1b", 0.5, 0.5, 0.2985], ["O", "1b", 0.5, 0.5, 0.9666], ["O", "2c", 0.5, 0, 0.1336], ["O", "2c", 0.5, 0, 0.6389]], "relaxed_in": "r²SCAN+U (U = 1.7 eV on Mn)", "starting_structure": "a guess, made by putting other elements into another crystal's structure, with its cell estimated from like compounds, by learned potentials and a fit to DFT's volumes"}, "values": {"band_gap_eV": 0.0, "gap_of_one_spin_eV": 3.75, "sizes_of_the_largest_moments_within_atomic_spheres_μB": {"Cm": 6.28, "Mn": 3.1}}, "ground_state": {"method": "r²SCAN+U", "program": "dft", "energy_above_hull_meV_per_atom": 27, "band_gap_eV": 0.0, "band_gap_with_spin_orbit_eV": 0.0, "magnetic_order": "ferrimagnetic", "kind_of_order_is_decided_in_this_method": false}, "notes_on_the_results": {"notes": ["It is a half-metal in HSE06: the spin of the negative moments has a gap of 3.75 eV, with the Fermi level about 2.5 eV above the gap's lower edge.", "In r²SCAN+U it is a half-metal too.", "The remaining notes are on the crystal's structure and ground state.", "The magnetic order is undecided, since the lowest states are too close to rank with confidence.", "The Mn ions lie on a symmetry axis and, by a rough count from the net moment, may have their d level partly filled, and no run started from a Jahn–Teller distortion that alternates from ion to ion. So r²SCAN+U could have missed a gap that needs such a distortion, or an order of the orbitals or charges.", "The crystal comes out as a metal with its U, which suits insulators: a U favours moments, and an order of charges or orbitals that would open a gap can be missed."], "on_the_method": {"known_error": "In our tests HSE06 and r²SCAN disagreed on which magnets are half-metals, as on Co₂MnSi and Co₂FeSi, and we have no test of one spin's gap against measurement."}}, "run_times": {"this_property": ["HSE06 single point with band energies, 4 runs (14 atoms, 147 k-points, bands at 4 k-points, spin-polarised): 2.7 to 9.3 min each on 16 vCPUs, summing to 24 min.", "PBEsol+U single point, 7 runs (14 atoms, 16 k-points, spin-polarised): 10 to 26 s each on 4 vCPUs (Intel Xeon), summing to 2.0 min.", "PBEsol+U search for the lowest filling of the orbitals (14 atoms, 16 k-points, spin-polarised, light settings): 15 s on 4 vCPUs (Intel Xeon).", "Together these used 6.5 vCPU-hours."]}}